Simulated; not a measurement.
{"formula": "HgCd2O3", "space_group": "Imm2", "property": "surface energy and work function", "of": {"face": "(0 1 1)", "terminations": ["O, with Cd at 0.33 Å beneath it as cut", "Hg, with O at 0.36 Å beneath it as cut"]}, "method": {"name": "r²SCAN on a slab", "program": "dft", "known_error": "In our r²SCAN tests, work functions were 0.2 eV too low on average and up to 0.7 (37 faces of 16 crystals), and five elements' mean surface energies within 21% of measurement; compounds' are untested."}, "notes": ["The surface stress is rough: in our test on one face of a metal, it went from 0.8 to 1.9 N/m with the mesh and the thickness.", "The cut breaks 9.2 Hg–O (2.27 Å) and 4.6 Cd–O (2.20 Å) bonds per nm², for the two new faces together.", "The slab's two sides differ, so its energy and stress are their means, and any pair of numbers is in the order of the terminations.", "The slab is bare and stoichiometric. A learned potential (PET-OMat) chose its cut and starting positions, from which r²SCAN relaxed it, with its middle held. A reconstruction may have been missed, and no other thickness was tried.", "The values leave out spin–orbit coupling.", "The remaining notes are on the crystal's structure and ground state.", "The ground state's two gaps alone don't show whether spin–orbit coupling has inverted the bands."], "caution": "Some of these results are doubtful; see the notes after them.", "structure": {"cell": {"a": 3.616, "b": 10.871, "c": 5.12}, "sites": [["Hg", "2a", 0, 0, 0], ["Cd", "4d", 0, 0.3329, 0.0072], ["O", "2b", 0, 0.5, 0.7689], ["O", "4d", 0, 0.1714, 0.7496]], "relaxed_in": "r²SCAN", "starting_structure": "a calculated one from the Alexandria database", "slab": {"atoms": 18, "thickness_A": 13.9, "surface_cell": {"a": 3.62, "b": 6.27, "gamma": 73.3}}}, "values": {"mean_surface_energy_J_per_m2": 0.87, "work_function_eV": [5.91, 4.81], "mean_tensile_surface_stress_averaged_over_directions_N_per_m": -0.8, "outer_atoms_move_out_from_slab_middle_A": [{"O": -0.07}, {"Hg": -0.87}]}, "ground_state": {"method": "r²SCAN", "program": "dft", "energy_above_hull_meV_per_atom": 136, "magnetic_order": "none"}, "notes_on_the_results": {"notes": ["Relaxing forms new Cd–O bonds of 2.09 Å in place of severed ones.", "It moves Cd atoms by up to 2.5 Å, so the values are of a face that has rearranged, and may no longer end as it was cut.", "The remaining notes are on the crystal's structure and ground state.", "Another structure of this formula, one from Alexandria in space group R-3m, lies 130 meV per atom below the crystal.", "The ground state's bands, in r²SCAN, touch or overlap only slightly, and that functional can close a real gap."]}, "run_times": {"this_property": ["The learned potential PET-OMat, first guess at the structure, which DFT may not use (6 atoms): 9 s on 4 vCPUs (AMD EPYC).", "The learned potential PET-OMat, screening and relaxations of candidate slabs, 3 runs (at most 112 atoms): from 95 s (1 face) to 7.7 min (14 faces) on 16 vCPUs (AMD EPYC), summing to 11 min.", "r²SCAN relaxation in a fixed cell, 4 runs (cell with vacuum): from 35 s (18 atoms, 60 k-points, 6 steps) to 5.6 min (60 atoms, 24 k-points, 13 steps) on 16 vCPUs (AMD EPYC), summing to 11 min.", "r²SCAN single point, 7 runs: from 41 s (12 atoms, 972 k-points) to 4.1 min (60 atoms, 54 k-points, cell with vacuum) on 16 vCPUs, summing to 12 min.", "r²SCAN single point (6 atoms, 1,890 k-points): 1.9 min on 4 vCPUs (Intel Xeon).", "r²SCAN single point with band energies, 3 runs (cell with vacuum): from 2.0 min (36 atoms, 81 k-points, bands at 20 k-points) to 3.8 min (60 atoms, 54 k-points, bands at 17 k-points) on 16 vCPUs (AMD EPYC), summing to 8.0 min.", "Together these used 11 vCPU-hours.", "These runs were for 4 cuts of its faces together."]}}